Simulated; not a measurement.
{"formula": "MgS2O7", "space_group": "P-1", "property": "band gap", "method": {"name": "HSE06, without phonons or spin–orbit coupling, but for the values that name the coupling", "program": "dft"}, "values": {"band_gap_eV": 7.87, "gap_type": "direct", "valence_top_at": "Γ", "conduction_bottom_at": "Γ", "least_direct_gap_eV": 7.87, "band_gap_with_spin_orbit_eV": 7.87}, "structure": {"cell": {"a": 4.911, "b": 6.982, "c": 8.237, "alpha": 92.44, "beta": 94.7, "gamma": 105.99}, "sites": [["Mg", "1a", 0, 0, 0], ["Mg", "1h", 0.5, 0.5, 0.5], ["S", "2i", 0.0043, 0.643, 0.2662], ["S", "2i", 0.3685, 0.7505, 0.811], ["O", "2i", 0.0884, 0.8077, 0.1646], ["O", "2i", 0.1578, 0.3212, 0.6025], ["O", "2i", 0.1584, 0.8591, 0.8199], ["O", "2i", 0.2169, 0.5243, 0.8622], ["O", "2i", 0.2328, 0.558, 0.3148], ["O", "2i", 0.3974, 0.1893, 0.063], ["O", "2i", 0.4467, 0.7294, 0.647]], "relaxed_in": "r²SCAN", "starting_structure": "a calculated one from the Materials Project"}, "ground_state": {"method": "r²SCAN", "program": "dft", "energy_above_hull_meV_per_atom": 0, "band_gap_eV": 6.62, "magnetic_order": "none"}, "notes_on_the_results": {"notes": ["Spin–orbit coupling doesn't change the gap in r²SCAN on this structure, and so is taken not to change HSE06's."], "on_the_method": {"known_error": "In our tests on 19 crystals other than halides to which it gave over 6 eV, HSE06 missed the measured gap, mostly an edge of absorption, by 0.65 eV on average, and was usually too narrow."}}, "run_times": {"this_property": ["HSE06 single point (20 atoms, 24 k-points): 54 s on 16 vCPUs (AMD EPYC).", "r²SCAN+SOC single point with band energies (20 atoms, 40 k-points, with a search for the band edges): 5.9 min on 16 vCPUs (Intel Xeon).", "Together these used 1.8 vCPU-hours.", "Of these, the runs added for a study of the band edges with spin–orbit coupling used 95 vCPU-minutes."]}}